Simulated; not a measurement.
{"formula": "Tl2CoNp3O12", "space_group": "C2/m", "property": "relaxed structure and formation energy", "method": {"name": "r²SCAN", "program": "dft", "known_error": "On compounds of Pa to Cm in our tests, with or without rVV10, it missed over 50 measured formation enthalpies by 0.07 to 0.08 eV per atom and 147 volumes by 2.2% on average."}, "notes": ["A learned potential took the relaxation's first steps, and DFT finished it. No distortion of lower symmetry was looked for, except any that an order of spins or orbitals brings, so the crystal may be unstable against one.", "The values with spin–orbit coupling rest on a further run, with no atom moved and the spins started along c. All the others leave it out. With Pa to Cm we haven't tested the coupling's effect on the formation energy against measurement, and it can differ much between functionals and between programs.", "The hull is built from a list of measured and predicted phases of these elements, in the same method. Most of those were relaxed by a learned potential and then loosely by DFT, which in a few left the potential's cell as it was.", "In our tests the cohesive energies of 22 transition metals missed by 0.4 eV per atom on average, and a compound carries its elements' errors in proportion.", "In our tests the cohesive energies of Th to Cm missed by up to 1 eV per atom.", "Without spin–orbit coupling, which lowers free atoms of Tl, Pb, Bi and Po, the cohesive energy is too high.", "A label such as Np1 counts that element's sites, in the structure's order.", "Our list of phases has no other structure of this formula, so none was compared.", "A partly filled 5f shell has several states in r²SCAN, and a calculation can end in one that is up to 0.1 eV per atom above the lowest, with another gap and another ranking of the magnetic orders. An order of the 5f electrons can distort a crystal far more here than it really does: in our tests it strained a cubic one by 3.5%.", "The moments on neptunium are the spins alone, without the orbital moment, which opposes the spin and is usually as large or larger. The real moments on neptunium, and their order, may be quite different, or they may vanish.", "Neptunium has no stable isotope, so this crystal is radioactive.", "Its gap is called direct or indirect in the zone of the magnetic cell, which is twice as large as the crystal's primitive cell and folds its bands. r²SCAN puts the filled 5f levels of neptunium too high and the empty ones too low, so the real gap may be much wider than r²SCAN's, as it was by 1.5 to 2 eV in our tests of three dioxides.", "With spin–orbit coupling a gap in r²SCAN is usually too narrow, so it needn't be nearer the real one than the gap without.", "r²SCAN can choose the wrong magnetic order, or give one to a crystal that really has none."], "caution": "Some of these results are doubtful; see the notes after them.", "structure": {"cell": {"a": 12.117, "b": 7.742, "c": 7.234, "beta": 119.72}, "sites": [["Tl", "4i", 0.3951, 0, 0.6803], ["Co", "2a", 0, 0, 0], ["Np", "2c", 0, 0, 0.5], ["Np", "4e", 0.25, 0.25, 0], ["O", "4i", 0.0511, 0, 0.2889], ["O", "4i", 0.3335, 0, 0.0562], ["O", "8j", 0.1196, 0.1747, 0.0575], ["O", "8j", 0.1315, 0.1895, 0.6673]], "relaxed_in": "r²SCAN", "before_relaxation": {"source": "a calculated one from the Alexandria database", "space_group": "R-3m", "cell": {"a": 7.815, "c": 17.199}, "sites": [["Tl", "6c", 0, 0, 0.3654], ["Co", "3a", 0, 0, 0], ["Np", "9d", 0.5, 0, 0.5], ["O", "18h", 0.1167, 0.8833, 0.9385], ["O", "18h", 0.1283, 0.8717, 0.1996]]}}, "values": {"formation_energy_eV_per_atom": -2.285, "energy_above_hull_meV_per_atom": 82, "cohesive_energy_eV_per_atom": 5.4, "band_gap_eV": 0.67, "gap_is_direct": true, "least_direct_gap_eV": 0.67, "density_g_per_cm3": 7.72, "volume_Å3_per_atom": 16.37, "magnetic_order": "antiferromagnetic", "kind_of_order_is_decided_in_this_method": true, "net_moment_μB_per_formula_unit": 0.0, "formation_energy_with_spin_orbit_eV_per_atom": -2.317, "band_gap_with_spin_orbit_eV": 0.52, "dimensions_of_bonding": 3, "is_polar": false, "nearest_neighbours_Å": {"Co–O": 1.86, "Np–O": 1.91, "Tl–O": 2.87}, "neighbours": {"Tl": "8 O at 2.87 to 3.47 Å [5 more O at 3.70 to 3.78 Å]", "Co": "6 O (2 at 1.86 and 4 at 1.87 Å) [CoO₆ octahedron]", "Np1": "6 O (2 at 1.91 and 4 at 2.06 Å) [NpO₆ octahedron]", "Np2": "6 O (2 at 1.91, 2 at 2.13 and 2 at 2.16 Å) [NpO₆ octahedron, uneven bonds]", "O1": "1 Co at 1.86 Å and 1 Np at 1.91 Å", "O2": "2 Np at 2.13 Å (131° apart) and 2 Tl at 2.87 and 3.16 Å", "O3": "1 Co at 1.87 Å, 1 Np at 1.91 Å and 1 Tl at 3.21 Å", "O4": "2 Np at 2.06 and 2.16 Å (135° apart) and 2 Tl at 3.38 and 3.47 Å"}, "shortest_distances_of_other_pairs_Å": {"Co–Np": 3.59, "Np–Np": 3.87}, "lowest_mixture_of_other_formulas": [{"formula": "Tl2Np2O7", "space_group": "Imma", "share_of_atoms": 0.458, "formation_energy_eV_per_atom": -2.484, "structure_is_by_analogy": true}, {"formula": "NpO3", "space_group": "I4/mcm", "share_of_atoms": 0.333, "formation_energy_eV_per_atom": -2.971, "structure_is_by_analogy": true}, {"formula": "Co2O3", "space_group": "R-3c", "share_of_atoms": 0.139, "formation_energy_eV_per_atom": -1.325, "structure_is_by_analogy": true}, {"formula": "Tl2O3", "space_group": "Ia-3", "share_of_atoms": 0.069, "formation_energy_eV_per_atom": -0.783, "structure_is_from": "the Materials Project"}], "energy_above_that_mixture_meV_per_atom": 82}, "notes_on_the_results": {"notes": ["The crystal's relaxation began in space group R-3m with 18 atoms in the primitive cell, and didn't keep that symmetry.", "Through its 8 O, Tl shares faces with 2 Np, edges with 3 Tl and 1 Np, and corners with 2 Co and 6 Np. Through its 6 O, Co shares corners with 4 Tl and 6 Np. Through its 6 O, Np1 shares edges with 2 Tl, and corners with 4 Tl, 2 Co and 4 Np (Np–O–Np 135°). Through its 6 O, Np2 shares faces with 2 Tl, and corners with 4 Tl, 2 Co and 4 Np (Np–O–Np 131 to 135°).", "The formation energy is relative to hcp Tl, ferromagnetic fcc Co (lower in r²SCAN than its usual form), α-Np and O₂ molecules.", "Against the structure on which the magnetic orders were first compared, the lowest one's relaxation shifts atoms by up to 0.34 Å.", "Spin–orbit coupling changes the gap by at most a third, and on average narrows the direct gaps by under a third of the least one, so the bands are taken not to be inverted by it. Its band edges weren't searched for again with spin–orbit coupling, so its gap with that may be too wide."]}, "run_times": {"relaxation_and_ground_state": ["The learned potential PET-OMat, first guess at the structure, which DFT may not use (18 atoms): 7 s on 4 vCPUs (AMD EPYC).", "r²SCAN single point, 5 runs (18 atoms): from 25 s (4×4×4 k-mesh, light settings) to 82 s (4×4×4 k-mesh, spin-polarised, light settings) on 4 vCPUs (Intel Xeon), summing to 4.7 min.", "r²SCAN single point, 18 runs (spin-polarised): from 20 s to 5.3 min (both of those: 36 atoms, 32 k-points, light settings) on 16 vCPUs, summing to 34 min.", "r²SCAN relaxation, 12 runs (spin-polarised): from 68 s (18 atoms, 7×7×7 k-mesh, 2 steps) to 9.0 min (36 atoms, 36 k-points, 14 steps) on 16 vCPUs (Intel Xeon), summing to 36 min.", "r²SCAN single point with band energies, 3 runs (36 atoms, spin-polarised): from 85 s (24 k-points, bands at 15 k-points) to 3.2 min (75 k-points, bands at 35 k-points) on 16 vCPUs (Intel Xeon), summing to 7.8 min.", "r²SCAN+SOC single point with band energies (36 atoms, 24 k-points, bands at 15 k-points): 12 min on 16 vCPUs (Intel Xeon).", "Together these used 24 vCPU-hours."]}}